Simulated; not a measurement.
{"formula": "TaNb4B6", "space_group": "Cmmm", "property": "electric field gradients and quadrupole couplings", "method": {"name": "r²SCAN", "program": "dft", "known_error": "In our tests on 74 crystals, 83 quadrupole couplings of various elements lay typically 10% from the measured ones, and within 25% four times in five, though small ones can be far off."}, "notes": ["The gradients are for atoms at rest. Vzz is the tensor's principal value of largest size. A coupling is the size of eQVzz/h, for the isotope's tabulated quadrupole moment Q (Stone, IAEA, INDC(NDS)-0833, 2021). A site's number counts its element's sites in the structure's order.", "Spin–orbit coupling is left out, which can move the gradients at and beside Ta. In our tests it moved some heavy elements' by next to nothing, and Bi's in Bi₂Se₃ by over half."], "caution": "Some of these results are doubtful; see the notes after them.", "structure": {"cell": {"a": 3.152, "b": 22.79, "c": 3.298}, "sites": [["Ta", "2a", 0, 0, 0], ["Nb", "4i", 0, 0.386, 0], ["Nb", "4j", 0, 0.1942, 0.5], ["B", "4i", 0, 0.2725, 0], ["B", "4j", 0, 0.0814, 0.5], ["B", "4j", 0, 0.4606, 0.5]], "relaxed_in": "r²SCAN", "starting_structure": "a calculated one from the Open Quantum Materials Database"}, "values": {"sites": {"Ta": {"Vzz_1e21_V_per_m2": -13.0, "asymmetry": 0.76, "isotope": "181Ta", "quadrupole_coupling_size_MHz": 999, "highest_NQR_line_MHz": 201}, "Nb1": {"Vzz_1e21_V_per_m2": -1.82, "asymmetry": 0.94, "isotope": "93Nb", "quadrupole_coupling_size_MHz": 14.1, "highest_NQR_line_MHz": 2.17}, "Nb2": {"Vzz_1e21_V_per_m2": 2.04, "asymmetry": 0.78, "isotope": "93Nb", "quadrupole_coupling_size_MHz": 15.8, "highest_NQR_line_MHz": 2.5}, "B1": {"Vzz_1e21_V_per_m2": -0.29, "asymmetry": 0.74, "Vzz_axis": "along c", "isotope": "11B", "quadrupole_coupling_size_MHz": 0.281, "highest_NQR_line_MHz": 0.153}, "B2": {"Vzz_1e21_V_per_m2": -0.21, "asymmetry": 0.22, "Vzz_axis": "along c", "isotope": "11B", "quadrupole_coupling_size_MHz": 0.207, "highest_NQR_line_MHz": 0.104}, "B3": {"Vzz_1e21_V_per_m2": 0.29, "asymmetry": 0.21, "Vzz_axis": "along a", "isotope": "11B", "quadrupole_coupling_size_MHz": 0.288, "highest_NQR_line_MHz": 0.145}}}, "ground_state": {"method": "r²SCAN", "program": "dft", "energy_above_hull_meV_per_atom": 14, "magnetic_order": "none"}, "notes_on_the_results": {"notes": ["By Löwdin's projections, B1's p orbital along the axis of Vzz holds 0.91 electrons, and the two across it 0.85 each on average; B2's p orbital along the axis of Vzz holds 0.92 electrons, and the two across it 0.85 each on average; B3's p orbital along the axis of Vzz holds 0.83 electrons, and the two across it 0.89 each on average. These counts move charge from anions to cations, so they compare only between sites with like neighbours, and to about 0.03 electron. In our tests an imbalance of under 0.2 electron followed the gradient poorly.", "At Ta, Nb1 and Nb2, a coarser mesh of k-points may change the gradient by up to a quarter, or by 0.04 × 10²¹ V/m² where it is small.", "Where the asymmetry is near 1, Vzz's sign and axis say little."]}, "run_times": {"this_property": ["r²SCAN single point with electric field gradients, 2 runs (11 atoms): 9 s (880 k-points) and 15 s (1,600 k-points) on 16 vCPUs (AMD EPYC).", "r²SCAN single point (11 atoms, 880 k-points): 10 s on 16 vCPUs (AMD EPYC).", "Together these used 9.1 vCPU-minutes."]}}